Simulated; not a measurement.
{"formula": "Ba2PdAuAl4", "space_group": "Amm2", "property": "Mössbauer parameters", "of": {"nucleus": "197Au"}, "method": {"name": "r²SCAN", "program": "dft", "known_error": "Those of linear gold(I) were 11 to 38% too small, and those of square-planar gold(III) up to 1.9 mm/s off, most of all where the measured one is near zero."}, "notes": ["Spin–orbit coupling is left out, which can move the gradients at and beside Au. In our tests it moved some heavy elements' by next to nothing, and Bi's in Bi₂Se₃ by over half.", "The line was fitted to shifts from −1.47 to +2.45 mm/s, so one outside that range may be further off."], "values": {"sites": {"Au": {"isomer_shift_mm_per_s": null, "quadrupole_splitting_mm_per_s": 2.27, "Vzz_1e21_V_per_m2": 20.4, "asymmetry": 0.56, "Vzz_axis": "along c"}}}, "structure": {"cell": {"a": 7.456, "b": 4.303, "c": 12.508}, "sites": [["Ba", "2a", 0, 0, 0], ["Ba", "2b", 0.5, 0, 0.0843], ["Pd", "2a", 0, 0, 0.2655], ["Au", "2b", 0.5, 0, 0.8138], ["Al", "4c", 0.1821, 0, 0.7286], ["Al", "4c", 0.3084, 0, 0.354]], "relaxed_in": "r²SCAN", "starting_structure": "a calculated one from the Open Quantum Materials Database"}, "ground_state": {"method": "r²SCAN", "program": "dft", "energy_above_hull_meV_per_atom": 11, "magnetic_order": "none"}, "notes_on_the_results": {"notes": ["The parameters are for atoms at rest. Velocities are for the γ ray of 77.3 keV. The splitting has the sign of eQVzz, for the ground level's tabulated quadrupole moment Q of +547 mb (Stone, IAEA, INDC(NDS)-0833, 2021).", "At Au the isomer shift comes out as +5.14 mm/s.", "By Löwdin's projections in the DFT code, Au's d orbitals hold 9.54 electrons, and dxy + dx²−y² − (dxz + dyz)/2 − dz² is −0.08, with z along the axis of Vzz. These counts move charge from anions to cations, so they compare only between sites with like neighbours, and to about 0.03 electron. A positive imbalance makes Vzz more positive, but uneven p orbitals, which aren't counted, often outweigh it.", "The isomer shift is against a source in Pt, from the density at the nucleus by a straight line that is fitted to the measured shifts of 12 sites. It misses those by nearly a fifth of their range, so the shift isn't given as a value."]}, "run_times": {"this_property": ["r²SCAN single point with electric field gradients (8 atoms, 2,100 k-points): 3.0 min on 4 vCPUs (Intel Xeon).", "r²SCAN single point with electric field gradients on a coarser k-mesh as a check (8 atoms, 900 k-points): 1.9 min on 4 vCPUs (Intel Xeon).", "r²SCAN single point (8 atoms, 480 k-points): 35 s on 4 vCPUs (AMD EPYC).", "Together these used 22 vCPU-minutes."]}}